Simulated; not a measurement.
{"formula": "MgGa2SnAs4", "space_group": "I-42m", "property": "effective masses", "method": {"name": "r²SCAN+rVV10 without spin–orbit coupling or phonons, as the bare bands' conductivity masses, averaged over each edge's carriers at 300 K", "program": "The DFT code and BoltzTraP2 26.3.1", "known_error": "In our tests against HSE06 with spin–orbit coupling, r²SCAN's mean masses were 8% off for the electrons of 12 semiconductors and 13% off for the holes of nine, which were mostly too light."}, "notes": ["A carrier's mass is the harmonic mean over directions.", "The distance to the next band is the least at one k-point, among the states within 0.1 eV of the edge.", "Spin–orbit coupling on its heavy atoms can change the masses markedly.", "Spin–orbit coupling splits a degenerate valence top, and can make the holes' density-of-states mass lighter.", "The remaining notes are on the crystal's structure and ground state.", "With spin–orbit coupling a gap in r²SCAN+rVV10 is usually too narrow, so it needn't be nearer the real one than the gap without."], "caution": "The crystal's structure or ground state is in some doubt; see the notes after the results.", "structure": {"cell": {"a": 5.821, "c": 11.728}, "sites": [["Mg", "2a", 0, 0, 0], ["Ga", "4d", 0, 0.5, 0.25], ["Sn", "2b", 0, 0, 0.5], ["As", "8i", 0.2471, 0.2471, 0.1334]], "relaxed_in": "r²SCAN+rVV10", "starting_structure": "a calculated one from the Alexandria database"}, "values": {"electron_mass_mₑ": 0.073, "electron_masses_by_direction_mₑ": {"in the ab plane": 0.072, "along c": 0.075}, "electron_density_of_states_mass_mₑ": 0.067, "effective_density_of_conduction_states_at_300_K_per_cm3": 4.4e+17, "conduction_bottom_at": "Γ", "distance_to_the_next_conduction_band_eV": 0.83, "hole_mass_mₑ": 0.44, "hole_masses_by_direction_mₑ": {"in the ab plane": 0.44, "along c": 0.46}, "hole_density_of_states_mass_mₑ": 1.2, "effective_density_of_valence_states_at_300_K_per_cm3": 3.2e+19, "valence_top_at": "Γ", "distance_to_the_next_valence_band_eV": 0.0}, "ground_state": {"method": "r²SCAN+rVV10", "program": "dft", "energy_above_hull_meV_per_atom": 24, "magnetic_order": "none"}, "notes_on_the_results": {"notes": ["Two bands meet at the valence top.", "The remaining notes are on the crystal's structure and ground state.", "At its size, the gap in r²SCAN+rVV10 is typically 20 to 40% too narrow, by our tests, and can be under half the real one."]}, "run_times": {"this_property": ["r²SCAN+rVV10 single point with band energies, 2 runs (8 atoms, 147 k-points): 14 s (bands at 30 k-points) and 14 s (bands at 1 k-point) on 4 vCPUs (AMD EPYC).", "r²SCAN+rVV10 single point with band energies, 5 runs (8 atoms, 147 k-points): from 13 s (bands at 256 k-points) to 32 s (bands at 320 k-points) on 16 vCPUs (AMD EPYC), summing to 97 s.", "BoltzTraP2, band interpolation and Boltzmann transport (8 atoms, 4 bands, 632 irreducible k-points): 13 s on 4 vCPUs (AMD EPYC).", "Together these used 29 vCPU-minutes."]}}